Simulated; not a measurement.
{"formula": "Zr2Ni3", "space_group": "Fdd2", "property": "optical response and colour of a metal", "method": {"name": "r²SCAN", "program": "dft", "known_error": "In our tests on 21 metals, its reflectance near 633 nm missed the measured one by 4 percentage points in the median, but by 19 to 28 in copper, TiN and AuAl₂, and in an earlier test by 38 in VN."}, "notes": ["The spectrum is that of independent particles, without local fields or spin–orbit coupling. The free electrons' damping isn't calculated, but taken as 0.1 eV. The transitions between bands are smeared by 0.1 eV, and their lifetimes, which would smooth peaks and dips, are left out.", "A reflectance is a flat surface's at normal incidence, and the colour is that of its mirror reflection in daylight. They and ε are means over polarisations. The film is free-standing and has that mean ε, and the sunlight is AM1.5G. The sphere is far smaller than the wavelength, and a value for a range is a mean over photon energy.", "The lowest plasmon is taken as the first energy at which ε₁ rises through zero with an ε₂ under 2, or under 5 if that zero is sharp. The strongest peak of energy loss can lie far higher. Over 8 eV ε₁ often grazes zero, so the plasmon can be many eV wide, and another zero could have counted. Its energy hasn't been tested against measurement."], "structure": {"cell": {"a": 8.442, "b": 12.401, "c": 5.746}, "sites": [["Zr", "16b", 0.0693, 0.2051, 0], ["Ni", "8a", 0, 0, 0.1173], ["Ni", "16b", 0.0469, 0.1056, 0.4597]], "relaxed_in": "r²SCAN", "starting_structure": "a calculated one from the Alexandria database"}, "values": {"unscreened_plasma_energy_of_free_electrons_eV": 2.31, "least_unscreened_plasma_energy_over_polarisations_eV": 1.93, "polarisation_of_plasmon_and_onset": "along c", "lowest_plasmon_eV": 15.29, "interband_onset_eV": null, "reflectance_percent": {"450 nm": 55, "550 nm": 59, "633 nm": 59, "650 nm": 59}, "permittivity_at_633_nm": {"ε1": 0.65, "ε2": 30}, "interband_ε2": {"0.5 eV": 89, "0.75 eV": 56, "1 eV": 39, "1.25 eV": 37, "1.5 eV": 32, "2 eV": 30, "3 eV": 19, "5 eV": 9.0}, "colour_CIELAB": {"L*": 81, "a*": 0, "b*": 4, "C*": 4}, "sunlight_absorbed_by_an_opaque_piece_percent": 39, "daylight_through_a_10_nm_film_percent": 17, "width_of_hyperbolic_range_eV": 0.0, "absorption_of_a_small_sphere_in_water_um2_per_um3": {"400 to 700 nm": 12, "700 to 1350 nm": 4.2}, "mean_interband_ε2_from_800_to_2500_nm": 47}, "ground_state": {"method": "r²SCAN", "program": "dft", "energy_above_hull_meV_per_atom": 54, "magnetic_order": "none"}, "notes_on_the_results": {"notes": ["The free electrons' plasma energy is 2.31 eV (1.9 along a, 2.4 along b and 2.5 along c). The plasmon is given for light polarised along c, where the crystal conducts best. That polarisation's ε₁ first rises through zero at 0.13 eV, but with an ε₂ of 454 that is too damped to count as a plasmon. The lowest zero that is sharp, or has little loss, is the plasmon at 15.29 eV.", "For light polarised along c, the ε₂ of the transitions between bands is already over 1 at 0.3 eV, the lowest energy that is looked at, so no onset is given. A clear window, in which it stays under 1 just above the plasmon, is looked for only where the plasmon lies under 5 eV.", "At 633 nm, by axis, ε is −1.9 + 38i along a, 4.2 + 25i along b and −0.43 + 28i along c. Depending on the polarisation, it reflects 64% along a, 55% along b and 59% along c, a contrast of 9 points.", "The absorption of a small sphere of it in water has no strong, clear peak between 0.5 and 5 eV, but rises to 58 μm² per μm³ by 5 eV. The sphere's plasmon needs ε₁ near −3.5 and a small ε₂.", "From 0.3 eV, the lowest energy that is looked at, to 1.55 eV, ε₁ is negative for one polarisation and positive for another, and that is the widest of several such stretches. But to count as hyperbolic it has to be larger in size than ε₂ in both, and no such range is 0.05 eV wide. Within that stretch it comes nearest at 0.84 eV, where ε is 20 + 43i along a, −22 + 46i along b and −9.5 + 55i along c."]}, "run_times": {"this_property": ["r²SCAN single point with independent-particle optics (10 atoms, 384 k-points, 192-point k-mesh for the optics, 177 bands, k·p interpolation between the k-points): 2.8 min on 4 vCPUs (AMD EPYC)."]}}